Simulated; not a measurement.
{"formula": "BaCd2As2S6", "space_group": "Cmce", "property": "band gap", "method": {"name": "HSE06, without phonons or spin–orbit coupling, but for the values that name the coupling", "program": "dft", "known_error": "In our tests on 150 semiconductors to which it gave 1 to 4 eV, HSE06 missed the measured gap by 0.3 eV on average, and was up to about 1 eV too narrow in ionic ones."}, "notes": ["HSE06's band edges were sought on its k-mesh, at points where the ground state's bands lie at or near their edges, and where its own levels pointed to a narrower gap. So a place that symmetry doesn't fix is usually taken from those bands, and is only rough.", "Coordinates of k are in the reciprocal axes of the conventional cell."], "structure": {"cell": {"a": 7.97, "b": 7.888, "c": 17.008}, "sites": [["Ba", "4a", 0, 0, 0], ["Cd", "8e", 0.25, 0.246, 0.25], ["As", "8f", 0, 0.0223, 0.605], ["S", "8f", 0, 0.0237, 0.2629], ["S", "16g", 0.2175, 0.2045, 0.6014]], "relaxed_in": "r²SCAN+rVV10", "starting_structure": "a calculated one from the Open Quantum Materials Database"}, "values": {"band_gap_eV": 2.44, "gap_type": "indirect", "valence_top_at": "near k = (0, 0.8, 0)", "conduction_bottom_at": "zone-boundary point k = (1, 0, 0)", "least_direct_gap_eV": 2.51, "least_direct_gap_at": "zone-boundary point k = (1, 0, 0)", "band_gap_with_spin_orbit_eV": 2.43}, "ground_state": {"method": "r²SCAN+rVV10", "program": "dft", "energy_above_hull_meV_per_atom": 0, "band_gap_eV": 1.82, "magnetic_order": "none"}, "notes_on_the_results": {"notes": ["At their nearest, the two edges' k-points lie 0.16 Å⁻¹ apart.", "The gap with spin–orbit coupling is HSE06's, less the 0.01 eV that the coupling takes from the gap in r²SCAN on this structure."]}, "run_times": {"this_property": ["HSE06 single point with band energies (22 atoms, 16 k-points, bands at 6 k-points): 81 s on 16 vCPUs (Intel Xeon).", "r²SCAN single point (22 atoms, 16 k-points): 18 s on 4 vCPUs (Intel Xeon).", "r²SCAN single point (22 atoms, 100 k-points): 15 s on 16 vCPUs (Intel Xeon).", "r²SCAN single point with band energies, 2 runs (22 atoms, 16 k-points): 7 s (bands at 39 k-points) and 15 s (bands at 28 k-points) on 16 vCPUs.", "r²SCAN+SOC single point with band energies (22 atoms, 16 k-points, with a search for the band edges over many further k-points): 29 s on 16 vCPUs (Intel Xeon).", "Together these used 40 vCPU-minutes.", "Of these, the runs added for a study of the band edges with spin–orbit coupling (methods run: r²SCAN, r²SCAN+SOC) used 19 vCPU-minutes.", "A calculation may also rest on runs that weren't added for it."]}}